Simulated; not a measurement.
{"formula": "Ca6CrN5", "space_group": "P6_3/mcm", "property": "band gap and magnetic moments under pressure", "method": {"name": "r²SCAN, from cells of slightly less and more volume with the shape and atoms relaxed, at 0 K", "program": "dft", "known_error": "In our tests of r²SCAN on nine mostly stiff crystals without moments, the gap's dE/d ln V was on average 1.0 eV from the measured one and its dE/dP 7 meV per GPa, though a soft crystal's error per GPa can be many times that, and those tests say nothing of a magnet's slopes."}, "notes": ["The remaining notes are on the crystal's structure and ground state.", "r²SCAN can choose the wrong magnetic order, or give one to a crystal that really has none."], "caution": "The crystal's structure or ground state is in some doubt; see the notes after the results.", "structure": {"cell": {"a": 6.223, "c": 12.244}, "sites": [["Ca", "12k", 0.3975, 0, 0.1186], ["Cr", "2a", 0, 0, 0.25], ["N", "4d", "1/3", "2/3", 0], ["N", "6g", 0.7142, 0, 0.25]], "relaxed_in": "r²SCAN", "starting_structure": "a guess, made by putting other elements into another crystal's structure, and relaxing or resizing it with learned potentials"}, "values": {"gap_slope_with_pressure_meV_per_GPa": null, "gap_slope_with_log_volume_eV": null, "least_direct_gap_slope_with_log_volume_eV": null, "log_moment_slope_with_log_volume": null, "hydrostatic_bulk_modulus_GPa": null}, "ground_state": {"method": "r²SCAN", "program": "dft", "energy_above_hull_meV_per_atom": 18, "band_gap_eV": 0.79, "magnetic_order": "antiferromagnetic"}, "notes_on_the_results": {"notes": ["Under pressure the cell has a strain that costs next to nothing, so no slope is given.", "The remaining notes are on the crystal's structure and ground state.", "A distortion to a lower symmetry strains the crystal by up to 0.6% and shifts atoms by up to 0.09 Å, which is averaged out in the structure that is given.", "Without a U, the gap in r²SCAN of a compound with moments on an open d shell can be several times too narrow."]}, "run_times": {"this_property": ["r²SCAN relaxation in a fixed cell, 5 runs (48 atoms, 54 k-points, spin-polarised): from 82 s (5 steps) to 4.0 min (15 steps) on 16 vCPUs (AMD EPYC), summing to 13 min."]}}